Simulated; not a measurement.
{"formula": "RhP2", "space_group": "P2_1/c", "property": "elastic stiffness", "method": {"name": "r²SCAN, from the stresses under strains of about 1% with the atoms relaxed, at 0 K", "program": "dft", "known_error": "In our tests of r²SCAN on semiconductors and insulators without moments, the bulk modulus was typically 6% from the measured one (167 crystals), and the shear modulus 4%, mostly too high (57)."}, "notes": ["The constants are the independent ones, in Voigt's notation, with x along a and y in the plane of a and b.", "The first three moduli are a polycrystal's, as Hill's means of Reuss's and Voigt's bounds, and they give the sound speeds and the Debye temperature. The hydrostatic bulk modulus is a single crystal's, in the limit of zero pressure. The minimum conductivity is Cahill's estimate of what vibrations alone would carry in the same solid fully disordered, at high temperature, and isn't the crystal's.", "An elastically stable crystal can still have unstable vibrations."], "caution": "The crystal's structure or ground state is in some doubt; see the notes after the results.", "values": {"bulk_modulus_GPa": 181, "shear_modulus_GPa": 119, "young_modulus_GPa": 293, "poisson_ratio": 0.23, "elastically_stable": true, "elastic_constants_GPa": {"C11": 346, "C12": 78.4, "C13": 93.3, "C22": 434, "C23": 77.1, "C33": 365, "C44": 106, "C55": 97.5, "C66": 123, "C15": 18.0, "C25": -17.6, "C35": -43.2, "C46": -27.1}, "density_g_per_cm3": 6.04, "hydrostatic_bulk_modulus_GPa": 180, "bulk_modulus_bounds_GPa": [180, 182], "shear_modulus_bounds_GPa": [113, 125], "universal_anisotropy_index": 0.53, "bulk_over_shear_modulus": 1.52, "young_moduli_along_x_y_z_GPa": [304, 405, 311], "linear_compressibilities_along_x_y_z_per_TPa": [1.94, 1.63, 2.0], "longitudinal_sound_speed_km_per_s": 7.5, "transverse_sound_speed_km_per_s": 4.44, "mean_sound_speed_km_per_s": 4.92, "debye_temperature_K": 592, "minimum_lattice_thermal_conductivity_W_per_m_K": 1.5}, "measured": ["Measured: density 6.119 g/cm³ (x-ray).", "Measured: density 6.053 g/cm³ (arsenopyrite, 298 K)."], "structure": {"cell": {"a": 5.766, "b": 5.81, "c": 5.858, "beta": 112.47}, "sites": [["Rh", "4e", 0.2278, 0.0016, 0.2105], ["P", "4e", 0.1656, 0.1226, 0.8131], ["P", "4e", 0.3398, 0.6199, 0.1335]], "relaxed_in": "r²SCAN", "starting_structure": "a calculated one from the Materials Project"}, "ground_state": {"method": "r²SCAN", "program": "dft", "energy_above_hull_meV_per_atom": 0, "magnetic_order": "none"}, "notes_on_the_results": {"notes": ["The remaining notes are on the crystal's structure and ground state.", "In r²SCAN, a gap as narrow as this crystal's is often half the real one, or less."]}, "run_times": {"this_property": ["r²SCAN relaxation in a fixed cell for the elastic constants, 8 runs (12 atoms, 7×7×7 k-mesh): from 22 s (4 steps) to 97 s (5 steps) on 16 vCPUs, summing to 6.9 min."]}}